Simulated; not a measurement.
{"formula": "Cu5Al6", "space_group": "Immm", "property": "relaxed structure and formation energy", "method": {"name": "r²SCAN", "program": "dft", "known_error": "On alloys and other crystals with few anions or none in our tests, it missed measured formation enthalpies by 0.05 eV per atom and volumes by 1.5% on average. Its competing phases and elements may have used any of our builds. Put on one zero, their energies agreed within 0.13 meV per atom in nine of ten, but about one magnetic run in fifty ended in another state."}, "notes": ["A learned potential took the relaxation's first steps, and DFT finished it. No distortion of lower symmetry was looked for, except any that an order of spins or orbitals brings, so the crystal may be unstable against one.", "The hull is built from a list of measured and predicted phases of these elements, in the same method. Most of those were relaxed by a learned potential and then loosely by DFT, which in a few left the potential's cell as it was.", "In our tests the cohesive energies of 22 transition metals missed by 0.4 eV per atom on average, and a compound carries its elements' errors in proportion.", "The states at the Fermi level are averaged over about 0.1 eV.", "A label such as Cu1 counts that element's sites, in the structure's order.", "The formation energy is relative to fcc Cu and fcc Al.", "Our list of phases has no other structure of this formula, so none was compared."], "values": {"formation_energy_eV_per_atom": -0.181, "energy_above_hull_meV_per_atom": 49, "cohesive_energy_eV_per_atom": 3.91, "band_gap_eV": 0.0, "states_at_fermi_level_per_eV_per_atom": 0.23, "unenhanced_sommerfeld_coefficient_mJ_per_K2_per_mol_of_atoms": 0.53, "density_g_per_cm3": 5.31, "volume_Å3_per_atom": 13.63, "magnetic_order": "none", "dimensions_of_bonding": 3, "is_polar": false, "nearest_neighbours_Å": {"Cu–Al": 2.5}, "neighbours": {"Cu1": "8 Al (4 at 2.50 and 4 at 2.59 Å) and 4 Cu at 2.91 Å [distorted cuboctahedron]", "Cu2": "8 Al (4 at 2.51, 2 at 2.52 and 2 at 2.58 Å) and 4 Cu (2 at 2.88 and 2 at 2.95 Å) [distorted anticuboctahedron]", "Cu3": "8 Al (6 at 2.56 and 2 at 2.58 Å) and 6 Cu (2 at 2.88, 2 at 2.91 and 2 at 2.95 Å)", "Al1": "6 Cu (2 at 2.52, 2 at 2.58 and 2 at 2.59 Å) and 5 Al (1 at 2.77 and 4 at 2.86 Å)", "Al2": "7 Cu at 2.50 to 2.58 Å and 3 Al (1 at 2.85 and 2 at 2.86 Å)"}, "lowest_mixture_of_other_formulas": [{"formula": "CuAl", "space_group": "C2/m", "share_of_atoms": 0.727, "formation_energy_eV_per_atom": -0.238, "structure_is_from": "the Materials Project"}, {"formula": "CuAl2", "space_group": "Fm-3m", "share_of_atoms": 0.273, "formation_energy_eV_per_atom": -0.211, "structure_is_from": "the Materials Project"}], "energy_above_that_mixture_meV_per_atom": 49}, "structure": {"cell": {"a": 4.124, "b": 5.896, "c": 12.335}, "sites": [["Cu", "2a", 0, 0, 0], ["Cu", "4i", 0, 0, 0.3294], ["Cu", "4j", 0.5, 0, 0.1668], ["Al", "4h", 0, 0.2348, 0.5], ["Al", "8l", 0, 0.2583, 0.1606]], "relaxed_in": "r²SCAN", "before_relaxation": {"source": "a calculated one from the Alexandria database", "space_group": "Immm", "cell": {"a": 4.091, "b": 6.189, "c": 12.252}, "sites": [["Cu", "2a", 0, 0, 0], ["Cu", "4i", 0, 0, 0.3284], ["Cu", "4j", 0.5, 0, 0.166], ["Al", "4h", 0, 0.231, 0.5], ["Al", "8l", 0, 0.2592, 0.161]]}}, "notes_on_the_results": {"notes": ["The relaxed crystal is itself among the listed phases, one from Alexandria.", "No lower state came from starting with parallel spins."]}, "run_times": {"relaxation_and_ground_state": ["The learned potential PET-MAD, first guess at the structure, which DFT may not use (11 atoms): 10 s on 4 vCPUs (Intel Xeon).", "r²SCAN single point, 5 runs (11 atoms): from 7 s (64 k-points, spin-polarised) to 18 s (192 k-points, spin-polarised, light settings) on 4 vCPUs (Intel Xeon), summing to 68 s.", "r²SCAN relaxation, 2 runs (11 atoms): 20 s (243 k-points, 7 steps) and 21 s (576 k-points, 6 steps) on 4 vCPUs.", "r²SCAN single point with band energies (11 atoms, 320 k-points, bands at 249 k-points): 22 s on 4 vCPUs (Intel Xeon 6975P-C).", "Together these used 9.4 vCPU-minutes."]}}